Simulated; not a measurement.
{"film": "Rh", "face": "Rh(111)", "precursor": "Rh(acac)(CO)2", "co_reactants": ["NH3"], "abbreviations": {"Hacac": "acetylacetone (enol), C5H8O2", "acac": "acetylacetonate, C5H7O2"}, "about": "A calculated cycle of thermal atomic layer deposition (ALD), in growth on one face of the film itself, so it says nothing of nucleation on another material. Its values are calculated, and use a measurement only where they say so. The precursor and the process may never have been tried, and volatility wasn't calculated. * marks an adsorbed species, (g) a gas and (s) a solid. Formulas show which atoms are joined, and no multiple bonds.", "caveat": "In rev-vdW-DF2's tests of this slab with Cl, CO and an adatom, a finer k-mesh than the energies' moved an energy of adsorption by up to 0.01 eV (0.6%), a wider cell (where the site was the same) by 0.04 eV (2.1%), and more held layers by 0.06 eV (3.0%), where the percentages are of those energies' mean size. The clean slab has no moment in rev-vdW-DF2, but r²SCAN+rVV10 has a magnetic state that is 3 meV an atom lower, which isn't used.", "series": ["Thermal ALD on Rh(111) with NH3, in which the metal's precursor changes", "Thermal ALD on Rh(111) from Rh(acac)(CO)2, in which the co-reactant changes", "Thermal ALD from Rh(acac)(CO)2 and NH3, in which the film or its face changes"], "conditions": "Rh(acac)(CO)2 at 10 Pa for 2 s, then NH3 at 100 Pa for 10 s, each followed by 5 s in vacuum.", "method": {"slab": "The slab was cut from the crystal at rev-vdW-DF2's lattice (a = 3.811 Å), and is 6.6 Å thick, with its lowest 50% of atoms held.", "dft": "Plane-wave PAW DFT in our DFT code. Each adsorbed fragment and each step was calculated alone on a slab about 11 to 14 Å wide. Learned potentials proposed poses and paths, and rev-vdW-DF2 gave the structures and the adsorbates' harmonic vibrations. r²SCAN+rVV10, optB88-vdW and RPBE are single points on those. optB88-vdW is close kin to rev-vdW-DF2, so their agreement shows little. RPBE has no dispersion, and can leave a molecule unbound on those structures, which acts as a false barrier to its landing, so its kinetics means little for bulky precursors.", "network": "The steps were listed by rule: the loss of each ligand, the scissions of small fragments, chosen transfers of H and of ligands, and the ways to volatile products. A step outside that list may be faster. A metal complex or silane that any of our cycles doses is taken only in the pose in which it lands, even where a step makes it on the face. Some have a form that is lower by 0.2 to about 2 eV, so such a step can be far too slow. A larger ligand breaks down only by the one or two routes that a rough search with the learned potential PET-MAD found easiest, and takes H in one order. That choice matters: for one Ru precursor, adding other cycles' carbon fragments cut the growth 7 to 600 times, and the precursor's own deposition thousands of times.", "rates": "Harmonic transition-state theory, on the adsorbates' own modes less a saddle's lowest, with those under 50 cm⁻¹ raised to that, and ideal gases with their full entropy. There's no tunnelling, and equivalent paths count once. Diffusion and a molecule's landing in its adsorbed state are assumed to have no barrier. An atom joins or leaves a solid, with no barrier, as a bare adatom. On a flat face a lone one usually lies well above the solid, so the last ligand may leave more easily at a real step or island. A metal atom can also do so with one of the face's O, as at a kink, and in a further run with one halogen. Either can give etching, which may or may not be real. Where DFT's layers of a compound film's own elements, or of Al or Zn, gather into islands, atoms also pass straight between those and the solids, which can speed etching as well as growth, though a step's values are a lone adatom's. Other atoms first have to leave theirs.", "simulation": "Our own mean-field rate equations, with 15 sites a nm² and nothing fitted to measurements, ran from the clean face for up to 100 cycles. Residues can go on building up for thousands, so even a growth that isn't marked as still changing may later fall, or stop. By-products never return, one with a metal, Si or B but no C or H leaves no faster than its vapour pressure in that functional allows (where it isn't also a reactant, and the calculated solids and 100 Pa of O2 can make it up; RPBE's is often many powers of ten above the others', and can give false etching), and the face keeps its structure. In a cycle, residues stay on top and block the face, and a solid that their chemical potentials favour is only noted. The precursor was also run by itself, on the steps that all its cycles on this face share, and once more with its metal's carbides, nitrides, oxides and phosphides free to grow and one atomic layer of the film within reach. Any carbon of its own can also become graphite, with no barrier, in a third such run, and in no other. In those three its own O, and its N except on a nitride, are crowded as its other fragments are. No other solid has a surface of its own, so the model can miss the growth of an oxide that ends a real window. The cycles ended sooner only where they repeated exactly, or were very slow to integrate. Any others are marked as still changing if their deposit varied by over 5% plus 0.005 atoms a nm² in the last 30, unless they swing. A swing's mean can depend on the time steps. Bare foreign adatoms that are under 1e-20 a site name no solid, unless the face also holds islands of them, or bare carbon chains.", "crowding": "A fragment's binding weakens as in DFT's layers of it, or of one with the same two or more atoms other than H, and steeply beyond the densest, which a small cell can make too sharp for a large ligand. Any other, and NH3, is raised by the layer's spreading pressure times its van der Waals footprint, and if it's volatile by at most its binding. Any attraction in DFT's layers is left out, unless single atoms gather into islands. A gas with a calculated vapour pressure counts as volatile above 1e-4 Pa, a sharp switch that can itself start or stop the growth. Only this cycle's own layers lend their curves, so another cycle on this face may crowd the same fragment differently. A molecule that may lie on top of the layer takes almost no room, so one that evaporates slowly can pile up past a layer. A metal complex's saddle is raised as its reactants are, and any other by the mean of its two sides. There are no hydrogen bonds between unlike species, so NH3 and H2O are hindered too much. In 5678 of our rev-vdW-DF2 calculations of a fragment or a saddle in a layer of another, made after this rule was chosen, the mean rise was 0.52 eV, and 0.80 eV by this rule, whose mean error was 0.50 eV (77% of the rises' mean size). 40% of those layers were of O, CO, Cl or F, and 75% on pure metals. A full layer can jam, since a step's products need their whole size in it, which can give a false lack of growth. Growth can be very sensitive to those sizes: making one residue 7% smaller cut one cycle's a hundredfold, and giving fragments that differ only in H their own sizes, in place of one, moved some onsets by over 200 K, in several functionals alike. The model also assumes that H crowds only H, that bare metal atoms crowd only each other, that a co-reactant's own O, N, halogen, Si, B, Al or Zn species crowd only each other (but for O beside a halide or oxide precursor), and that all the rest crowd each other. In DFT's layers those groups do crowd each other. The assumption stands in for a real layer's defects and for reactions on top of it, so the groups' amounts can add up to more than a real face holds. One further run has a single group. Where a layer was calculated in two cells, and its lone fragment binds more strongly in the wider one than in the narrower, that gain is left out, as is any smaller repulsion."}, "checks_against_measurements": ["This model missed our pass mark against published processes (70% of each outcome right, and temperatures within 50 K, better than guessing their median and 75% in order). So did an earlier version, whose cases guided its changes. It ran at its own doses, on flat faces, and is fitted to no case, but wasn't built blind to any. Growth counted, self-limited or not, at any temperature that the paper tried, unless one foreign solid stayed favoured. The figures are rev-vdW-DF2's. Its new cases are too few for a pass. Of 6 processes that grew the metal, it grew it in 3, but all of those are just old cases with one more dose. In 6 that grew an oxide or a nitride, it grew no metal, but nothing else either. For 7 precursors, its temperatures of decomposition were a mean 219 K from the published ones (42% of the absolute temperature; +162 K with its sign), or 120 K (23%; +40 K) if their carbon can become graphite, against 85 K for guessing their median. Many of the published ones are only upper bounds, and one is disputed. On the old cases, which are no test of the changes, it grew the metal in 19 of the 24 that did (RPBE in 4, and rev-vdW-DF2 in 2 if every adsorbate crowds every other), and wrongly in 3 of the 11 that didn't. It was off by 78 K (16%; +58 K) in 18 lowest reported temperatures of growth, against 47 K for guessing, and by 267 K (50%; +255 K) in 8 of decomposition, or 126 K (24%; +37 K) with graphite, against 86 K. Temperatures outside 50 to 650 °C count as those ends, and without graphite 9 of the 15 precursors didn't decompose below 650 °C. Most of the processes that grew the metal burn the ligands of Ru, Rh or Ir, and none confirms the model's growth from a chloride, or of a silicide or an aluminide.", "Against the tabulated enthalpies of 26 whole reactions of 12 precursors (halides, carbonyls and RuO₄), for each molecule of precursor, the mean absolute error was 1.57 eV (47% of the mean size) in rev-vdW-DF2, 1.59 (47%) in r²SCAN+rVV10, 1.94 (57%) in optB88-vdW and 1.76 (52%) in RPBE. Every one was too far uphill in every method, so the methods' spread doesn't show this error. VASP repeated three of them in all but RPBE, and was a further 0.05 to 0.36 eV uphill (2% to 13% of the error). In rev-vdW-DF2, 93 differences between them of over 0.3 eV (5.1 on average) were 15% off, and 95% had the right sign. So rev-vdW-DF2 missed our pass mark (0.5 eV and 15%). For 3 that burn two precursors' ligands, the mean absolute error was 5.53 eV (8.9% of the mean size) in rev-vdW-DF2, 4.46 (7.1%) in r²SCAN+rVV10, 5.67 (9.1%) in optB88-vdW and 4.88 (7.8%) in RPBE. So rev-vdW-DF2 missed our pass mark (the same).", "Against 15 barriers of small molecules on Ru, Rh, Ir and NiAl, derived from measurements (three are those of functionals that match molecular beams, one of them RPBE), the mean absolute error was 0.41 eV (46% of the mean size) in rev-vdW-DF2, 0.50 (55%) in r²SCAN+rVV10, 0.35 (39%) in optB88-vdW and 0.16 (18%) in RPBE. On average rev-vdW-DF2 put the 7 from the gas 0.56 eV (77%) too low, the 5 splittings on the surface 0.29 eV (31%) too low and the 3 recombinations 0.28 eV (22%) too high. In rev-vdW-DF2, 29 differences between them of over 0.2 eV (0.87 on average) were 58% off, and 86% had the right sign. So rev-vdW-DF2 missed our pass mark (0.2 eV and 25%, with differences under 50% off and 85% right in sign). RPBE met it. Trends between faces are barely tested. No measured case had a halogen, a precursor or a large ligand, or was on Mo or a silicide.", "Against 9 binding energies of H, O and small molecules on Ru, Rh and Ir, derived from measurements, the mean absolute error was 0.33 eV (29% of the mean size) in rev-vdW-DF2, 0.49 (43%) in r²SCAN+rVV10, 0.33 (29%) in optB88-vdW and 0.29 (25%) in RPBE. In rev-vdW-DF2, all of them were too strong. RPBE's error is mostly that of NH₃ and two alkanes, which it binds too weakly or not at all. In rev-vdW-DF2, 7 differences between them of over 0.2 eV (0.61 on average) were 25% off, and 100% had the right sign. So rev-vdW-DF2 missed our pass mark (0.2 eV and 25%, with differences under 50% off and 85% right in sign). Trends between faces are barely tested. No measured case had a halogen, a precursor or a large ligand, or was on Mo or a compound."], "this_network": {"fragments": 66, "steps": {"with a saddle": 104}, "layers": 17}, "how_steps_are_given": "Each functional's list is the reaction energy and the barrier (electronic, in eV), and log10 of the rate constant per second at 200, 300 and 400 °C. All are for the bare face, and count from reactants that lie apart, so crowding changes them. A rate is the constant times each reactant's coverage, and a landing's is for one site at its dose's pressure. The bonds and the prefactor are rev-vdW-DF2's, and the prefactor goes with the electronic barrier at 300 °C. The lists of fastest steps rank only scissions, chosen transfers and desorption, and not additions or most other reverse steps, which may be faster.", "cycle": {"simulation": "rev-vdW-DF2's at 225 °C", "outcome": "unlimited growth, with solid C favoured", "its last cycle's balance for each Rh atom, to two figures, without traces but with side reactions, which an endless supply of gas can make huge": "Rh(acac)(CO)2(g) + 0.47 NH3(g) → Rh(s) + 0.33 CH2CO(g) + 1.1 C2H2(g) + 0.46 HCN(g) + 3.7 CO(g) + 2.5 H2(g)", "doubt": "For its gases to leave at 225 °C, the model's crowding has to weaken their binding: C2H2's by at least 1.0 eV. On a real face they may stay, or react in another way.", "route": "One closed route along that cycle's net flows, for one unit of Rh. Others run beside it, so its net reaction needn't be the balance. On balance this route takes up no NH3.", "net": {"reaction": "Rh(acac)(CO)2(g) → Rh(s) + 3/2 C2H2(g) + 4 CO(g) + 2 H2(g)", "electronic energy, and free energy at 200, 300 and 400 °C with each gas at 1 bar, in eV": {"rev-vdW-DF2": [8.03, 2.73, 1.8, 0.86], "r²SCAN+rVV10": [8.67, 3.37, 2.44, 1.5], "optB88-vdW": [7.82, 2.52, 1.59, 0.65], "RPBE": [7.28, 1.98, 1.04, 0.11]}, "agreement": "The functionals agree on the sign at 300 °C, where they differ by up to 1.40 eV, or 82% of its mean size.", "by_other_methods": {"about": "Enthalpy at 298 K, partly from measurement. The gases and the solid's free atoms are in each method, in Gaussians, with rev-vdW-DF2's vibrations. The atoms condense by their elements' measured enthalpies of sublimation (CRC Handbook, 2000), and a compound forms from its elements in rev-vdW-DF2. It has no spin–orbit coupling, whose lowering of a heavy atom would put deposition further downhill. No rate or simulation uses it. Against the tabulated enthalpies of 12 reductions of gaseous halides and oxides by H₂, the mean absolute error was 0.46 eV (20% of the mean size) in ωB97M-V, 0.55 (23%) in ωB97M(2) and 0.35 (15%) in CCSD(T). So ωB97M-V missed our pass mark (0.5 eV and 15%). On the 26 reactions by which the slabs' methods were checked, the mean absolute error was 0.72 eV (21% of the mean size) in ωB97M-V, 0.85 (25%) in ωB97M(2) and 0.32 (9.4%) in CCSD(T). On the 3 that burn ligands, the mean absolute error was 1.68 eV (2.7% of the mean size) in ωB97M-V, 1.68 (2.7%) in ωB97M(2) and 0.32 (2.1%) in CCSD(T) (on the 1 that gave a value). No scored case had Rh or Ir.", "enthalpy_at_25_°C_eV": {"CCSD(T)": 5.59, "ωB97M-V": 5.53, "ωB97M(2)": 6.01}}}, "doses": [{"dose": "Rh(acac)(CO)2", "sum": "Rh(acac)(CO)2(g) → Rh(s) + 3/2 C2H2(g) + 4 CO(g) + 2 H2(g)", "steps": [{"step": "Rh(acac)(CO)2(g) → Rh(acac)(CO)2*", "rev-vdW-DF2": [-3.27, 0.0, 3.7, 3.7, 3.6], "r²SCAN+rVV10": [-3.95, 0.0, 3.7, 3.7, 3.6], "optB88-vdW": [-3.27, 0.0, 3.7, 3.7, 3.6], "RPBE": [-0.67, 0.0, 3.7, 3.1, 2.4]}, {"step": "Rh(acac)(CO)2* → Rh(CH3C(O)CHC(CH2)O)(CO)2* + H*", "rev-vdW-DF2": [-0.44, 0.35, 10.5, 10.9, 11.2], "r²SCAN+rVV10": [-0.55, 0.33, 10.7, 11.1, 11.4], "optB88-vdW": [-0.37, 0.43, 9.6, 10.2, 10.6], "RPBE": [-0.31, 0.42, 9.7, 10.3, 10.7], "bonds_at_the_saddle": "C–H 1.41 Å", "log10_prefactor": 14.0}, {"step": "Rh(CH3C(O)CHC(CH2)O)(CO)2* → Rh(CO)2* + CH3C(O)CHC(CH2)O*", "note": "Its top is the highest of several saddles.", "rev-vdW-DF2": [0.36, 1.0, 3.4, 5.2, 6.5], "r²SCAN+rVV10": [0.27, 1.09, 2.4, 4.4, 5.8], "optB88-vdW": [0.47, 1.01, 3.3, 5.2, 6.5], "RPBE": [0.46, 0.9, 4.5, 6.1, 7.3], "bonds_at_the_saddle": "Rh–O 2.11 Å", "log10_prefactor": 14.0}, {"step": "CH3C(O)CHC(CH2)O* → CH2C(O)CHC(CH2)O* + H*", "rev-vdW-DF2": [-0.4, 0.26, 10.7, 10.9, 11.1], "r²SCAN+rVV10": [-0.52, 0.2, 11.3, 11.4, 11.6], "optB88-vdW": [-0.29, 0.39, 9.3, 9.8, 10.2], "RPBE": [-0.12, 0.52, 7.9, 8.7, 9.2], "bonds_at_the_saddle": "C–H 1.44 Å", "log10_prefactor": 13.2}, {"step": "CH2C(O)CHC(CH2)O* → CH2C(O)CHC(CH)O* + H*", "rev-vdW-DF2": [0.54, 1.13, 3.2, 5.1, 6.4], "r²SCAN+rVV10": [0.63, 1.24, 2.0, 4.1, 5.5], "optB88-vdW": [0.62, 1.2, 2.4, 4.4, 5.8], "RPBE": [0.38, 0.99, 4.7, 6.3, 7.4], "bonds_at_the_saddle": "C–H 1.58 Å", "log10_prefactor": 15.0}, {"step": "CH2C(O)CHC(CH)O* → CH2C(O)CHCO* + CH*", "rev-vdW-DF2": [-0.68, 0.52, 7.8, 8.7, 9.4], "r²SCAN+rVV10": [-0.86, 0.52, 7.8, 8.7, 9.4], "optB88-vdW": [-0.59, 0.6, 7.0, 8.1, 8.8], "RPBE": [-0.45, 0.65, 6.4, 7.6, 8.4], "bonds_at_the_saddle": "C–C 1.82 Å", "log10_prefactor": 13.3}, {"step": "CH2C(O)CHCO* → CH2C(CH)O* + CO*", "rev-vdW-DF2": [-0.26, 0.82, 5.4, 6.9, 7.9], "r²SCAN+rVV10": [-0.28, 0.91, 4.4, 6.1, 7.3], "optB88-vdW": [-0.23, 0.81, 5.5, 7.0, 8.0], "RPBE": [-0.44, 0.6, 7.7, 8.8, 9.6], "bonds_at_the_saddle": "C–C 1.83 Å", "log10_prefactor": 14.1}, {"step": "CH2C(CH)O* → CH2C(C)O* + H*", "rev-vdW-DF2": [-0.1, 0.45, 10.3, 10.9, 11.4], "r²SCAN+rVV10": [-0.17, 0.56, 9.1, 10.0, 10.6], "optB88-vdW": [-0.02, 0.47, 10.1, 10.8, 11.3], "RPBE": [-0.04, 0.23, 12.6, 12.9, 13.1], "bonds_at_the_saddle": "C–H 1.55 Å", "log10_prefactor": 14.9}, {"step": "Rh(CO)2* → Rh(CO)* + CO*", "rev-vdW-DF2": [0.16, 0.29, 10.0, 10.6, 11.0], "r²SCAN+rVV10": [0.25, 0.35, 9.4, 10.1, 10.5], "optB88-vdW": [0.13, 0.24, 10.6, 11.0, 11.4], "RPBE": [0.0, 0.12, 11.8, 12.0, 12.2], "bonds_at_the_saddle": "Rh–O 3.14 Å", "log10_prefactor": 13.1}, {"step": "CH2C(C)O* → CH2CO* + C*", "rev-vdW-DF2": [-0.29, 0.55, 8.4, 9.3, 10.0], "r²SCAN+rVV10": [-0.39, 0.65, 7.3, 8.5, 9.3], "optB88-vdW": [-0.27, 0.54, 8.5, 9.4, 10.1], "RPBE": [-0.27, 0.39, 10.1, 10.8, 11.2], "bonds_at_the_saddle": "C–C 1.99 Å", "log10_prefactor": 14.2}, {"step": "CH2CO* → CHCO* + H*", "rev-vdW-DF2": [-0.17, 0.5, 9.6, 10.3, 10.8], "r²SCAN+rVV10": [-0.14, 0.56, 8.9, 9.7, 10.3], "optB88-vdW": [-0.12, 0.55, 9.0, 9.8, 10.4], "RPBE": [-0.26, 0.4, 10.6, 11.2, 11.6], "bonds_at_the_saddle": "C–H 1.54 Å", "log10_prefactor": 14.7}, {"step": "CHCO* → CO* + CH*", "rev-vdW-DF2": [-1.19, 0.24, 11.0, 11.4, 11.7], "r²SCAN+rVV10": [-1.33, 0.2, 11.4, 11.8, 12.0], "optB88-vdW": [-1.13, 0.32, 10.1, 10.7, 11.0], "RPBE": [-1.11, 0.31, 10.2, 10.8, 11.1], "bonds_at_the_saddle": "C–C 1.59 Å", "log10_prefactor": 13.5}, {"step": "Rh(CO)* → Rh* + CO*", "rev-vdW-DF2": [0.14, 0.35, 9.2, 9.9, 10.3], "r²SCAN+rVV10": [0.17, 0.31, 9.6, 10.2, 10.6], "optB88-vdW": [0.18, 0.34, 9.3, 9.9, 10.4], "RPBE": [0.25, 0.42, 8.5, 9.3, 9.8], "bonds_at_the_saddle": "Rh–C 2.54 Å", "log10_prefactor": 12.9}, {"step": "CO* → CO(g)", "times": "4", "rev-vdW-DF2": [2.1, 2.1, -5.7, -1.9, 0.7], "r²SCAN+rVV10": [2.3, 2.3, -7.8, -3.7, -0.8], "optB88-vdW": [2.0, 2.0, -4.6, -1.0, 1.5], "RPBE": [1.58, 1.58, -0.2, 2.7, 4.6], "log10_prefactor": 16.6}, {"step": "C* + H* → CH*", "rev-vdW-DF2": [-0.28, 0.74, 5.5, 6.9, 7.8], "r²SCAN+rVV10": [-0.17, 0.82, 4.7, 6.2, 7.3], "optB88-vdW": [-0.35, 0.74, 5.5, 6.9, 7.9], "RPBE": [-0.37, 0.73, 5.6, 7.0, 8.0], "bonds_at_the_saddle": "C–H 1.61 Å", "log10_prefactor": 13.4}, {"step": "2 CH* → C2H2*", "times": "3/2", "rev-vdW-DF2": [0.46, 1.14, 0.6, 2.8, 4.3], "r²SCAN+rVV10": [0.57, 1.21, -0.1, 2.1, 3.7], "optB88-vdW": [0.4, 1.13, 0.7, 2.9, 4.4], "RPBE": [0.4, 1.13, 0.8, 2.9, 4.4], "bonds_at_the_saddle": "C–C 2.31 Å", "log10_prefactor": 12.8}, {"step": "C2H2* → C2H2(g)", "times": "3/2", "rev-vdW-DF2": [2.86, 2.86, -13.0, -7.8, -4.2], "r²SCAN+rVV10": [3.15, 3.15, -16.1, -10.4, -6.4], "optB88-vdW": [2.71, 2.71, -11.5, -6.6, -3.1], "RPBE": [2.1, 2.1, -5.0, -1.2, 1.5], "log10_prefactor": 17.3}, {"step": "2 H* → H2*, with no saddle by assumption", "times": "2", "note": "Many starts of H2* fell apart as they relaxed on the learned potential PET-MAD, so the simulation lets it split and rejoin with no saddle, beside any path that has one. DFT didn't test that.", "reaction_energy_eV": {"rev-vdW-DF2": 0.57, "r²SCAN+rVV10": 0.62, "optB88-vdW": 0.53, "RPBE": 0.53}}, {"step": "H2* → H2(g)", "times": "2", "rev-vdW-DF2": [0.47, 0.47, 9.4, 10.2, 10.7], "r²SCAN+rVV10": [0.65, 0.65, 7.4, 8.6, 9.3], "optB88-vdW": [0.39, 0.39, 10.3, 10.9, 11.3], "RPBE": [0.22, 0.22, 12.0, 12.3, 12.6], "log10_prefactor": 14.3}, {"step": "Rh* → Rh(s)", "reaction_energy_eV": {"rev-vdW-DF2": -1.55, "r²SCAN+rVV10": -1.62, "optB88-vdW": -1.47, "RPBE": -1.36}}]}]}, "competing_reactions": {"fastest_steps_of_each_reactant_and_ligand": {"Rh(acac)(CO)2*": [{"step": "Rh(acac)(CO)2* → Rh(acac)(CO)* + CO*", "rev-vdW-DF2": [-0.12, 0.24, 10.6, 11.0, 11.3], "r²SCAN+rVV10": [-0.1, 0.23, 10.6, 11.1, 11.4], "optB88-vdW": [-0.08, 0.25, 10.5, 10.9, 11.3], "RPBE": [-0.17, 0.24, 10.6, 11.0, 11.3], "bonds_at_the_saddle": "Rh–C 2.66 Å", "log10_prefactor": 13.1}, {"step": "Rh(acac)(CO)2* → Rh(CH3C(O)CHC(CH2)O)(CO)2* + H*", "values": "as above"}, {"step": "Rh(acac)(CO)2* → Rh(CO)2* + acac*", "note": "Its top is the highest of several saddles.", "rev-vdW-DF2": [0.21, 0.96, 3.4, 5.1, 6.4], "r²SCAN+rVV10": [0.13, 0.95, 3.4, 5.2, 6.4], "optB88-vdW": [0.35, 0.98, 3.1, 4.9, 6.2], "RPBE": [0.41, 0.9, 4.0, 5.6, 6.8], "bonds_at_the_saddle": "Rh–O 2.63 Å", "log10_prefactor": 13.6}, {"step": "Rh(acac)(CO)2* → Rh(acac)(CO)2(g)", "rev-vdW-DF2": [3.27, 3.27, -15.3, -9.2, -5.0], "r²SCAN+rVV10": [3.95, 3.95, -22.5, -15.2, -10.1], "optB88-vdW": [3.27, 3.27, -15.3, -9.3, -5.0], "RPBE": [0.67, 0.67, 12.4, 13.1, 13.1], "log10_prefactor": 19.5}], "NH3*": [{"step": "NH3* → NH3(g)", "rev-vdW-DF2": [1.14, 1.14, 4.3, 6.2, 7.5], "r²SCAN+rVV10": [1.26, 1.26, 3.0, 5.1, 6.5], "optB88-vdW": [1.13, 1.13, 4.4, 6.2, 7.5], "RPBE": [0.59, 0.59, 10.1, 11.0, 11.6], "log10_prefactor": 16.2}, {"step": "acac* + NH3* → Hacac* + NH2*", "rev-vdW-DF2": [0.24, 0.91, 2.9, 4.5, 5.6], "r²SCAN+rVV10": [0.23, 0.92, 2.8, 4.3, 5.5], "optB88-vdW": [0.29, 0.9, 3.0, 4.6, 5.7], "RPBE": [0.36, 0.97, 2.2, 3.9, 5.1], "bonds_at_the_saddle": "N–H 1.76 Å, O–H 1.02 Å", "log10_prefactor": 12.5}, {"step": "NH3* + O* → NH2* + OH*", "rev-vdW-DF2": [0.42, 1.04, 2.2, 4.0, 5.2], "r²SCAN+rVV10": [0.34, 1.04, 2.1, 3.9, 5.2], "optB88-vdW": [0.44, 1.03, 2.2, 4.0, 5.3], "RPBE": [0.59, 1.06, 1.9, 3.7, 5.0], "bonds_at_the_saddle": "N–H 2.11 Å, H–O 0.99 Å", "log10_prefactor": 13.1}, {"step": "NH3* → NH2* + H*", "rev-vdW-DF2": [0.13, 1.37, -0.7, 1.6, 3.2], "r²SCAN+rVV10": [0.05, 1.38, -0.8, 1.5, 3.1], "optB88-vdW": [0.19, 1.42, -1.3, 1.1, 2.7], "RPBE": [0.29, 1.52, -2.3, 0.2, 2.0], "bonds_at_the_saddle": "N–H 1.43 Å", "log10_prefactor": 13.6}], "acac*": [{"step": "acac* → CH3C(O)CHC(CH2)O* + H*", "rev-vdW-DF2": [-0.29, 0.39, 10.5, 11.1, 11.4], "r²SCAN+rVV10": [-0.41, 0.32, 11.2, 11.6, 11.9], "optB88-vdW": [-0.25, 0.46, 9.8, 10.4, 10.9], "RPBE": [-0.26, 0.43, 10.1, 10.7, 11.2], "bonds_at_the_saddle": "C–H 1.42 Å", "log10_prefactor": 14.5}, {"step": "acac* + NH3* → Hacac* + NH2*", "values": "as above"}], "CO*": [{"step": "CO* → CO(g)", "values": "as above"}, {"step": "CO* → C* + O*", "rev-vdW-DF2": [0.96, 2.8, -16.9, -11.8, -8.2], "r²SCAN+rVV10": [0.79, 2.83, -17.2, -12.1, -8.4], "optB88-vdW": [1.0, 2.84, -17.4, -12.2, -8.5], "RPBE": [1.24, 3.04, -19.5, -13.9, -10.0], "bonds_at_the_saddle": "C–O 1.86 Å", "log10_prefactor": 12.8}]}, "the_precursor_alone": {"about": "One dose and purge of the precursor on the clean face at 400 °C, in rev-vdW-DF2's simulation.", "gases_given_off_less_taken_up_per_nm2": {"CO(g)": 180, "H2(g)": 93, "C2H2(g)": 57, "Rh(acac)(CO)2(g)": -51, "CH2CO(g)": 30}, "left_on_each_nm2": {"C2*": 4.8, "C*": 1.1, "CHC*": 0.07}, "one_of_its_routes": "Rh(acac)(CO)2(g) → Rh(s) + CH2CO(g) + C2H2(g) + 3 CO(g) + 3/2 H2(g)", "steps": [{"step": "Rh(acac)(CO)2(g) → Rh(acac)(CO)2*", "values": "as above"}, {"step": "Rh(acac)(CO)2* → Rh(CH3C(O)CHC(CH2)O)(CO)2* + H*", "values": "as above"}, {"step": "Rh(CH3C(O)CHC(CH2)O)(CO)2* → Rh(CO)2* + CH3C(O)CHC(CH2)O*", "values": "as above"}, {"step": "CH3C(O)CHC(CH2)O* → CH2C(O)CHC(CH2)O* + H*", "values": "as above"}, {"step": "CH2C(O)CHC(CH2)O* → CH2C(O)CHC(CH)O* + H*", "values": "as above"}, {"step": "CH2C(O)CHC(CH)O* → CH2C(O)CHCO* + CH*", "values": "as above"}, {"step": "CH2C(O)CHCO* → CH2C(CH)O* + CO*", "values": "as above"}, {"step": "CH2C(CH)O* → CH2C(C)O* + H*", "values": "as above"}, {"step": "Rh(CO)2* → Rh(CO)* + CO*", "values": "as above"}, {"step": "CH2C(C)O* → CH2CO* + C*", "values": "as above"}, {"step": "CH2CO* → CH2CO(g)", "rev-vdW-DF2": [1.78, 1.78, -0.5, 2.7, 4.9], "r²SCAN+rVV10": [2.08, 2.08, -3.7, 0.0, 2.6], "optB88-vdW": [1.71, 1.71, 0.2, 3.3, 5.4], "RPBE": [0.81, 0.81, 9.8, 11.2, 12.1], "log10_prefactor": 18.3}, {"step": "Rh(CO)* → Rh* + CO*", "values": "as above"}, {"step": "CO* → CO(g)", "times": "3", "values": "as above"}, {"step": "C* + H* → CH*", "values": "as above"}, {"step": "2 CH* → C2H2*", "values": "as above"}, {"step": "C2H2* → C2H2(g)", "values": "as above"}, {"step": "2 H* → H2*", "times": "3/2", "rev-vdW-DF2": [0.57, 0.59, 7.6, 8.9, 9.8], "r²SCAN+rVV10": [0.62, 0.63, 7.1, 8.5, 9.4], "optB88-vdW": [0.53, 0.57, 8.1, 9.3, 10.1], "RPBE": [0.53, 0.55, 8.1, 9.3, 10.1], "bonds_at_the_saddle": "H–H 1.17 Å", "log10_prefactor": 14.1}, {"step": "H2* → H2(g)", "times": "3/2", "values": "as above"}, {"step": "Rh* → Rh(s)", "values": "as above"}]}, "by_thermodynamics": {"about": "Each reactant's most favourable overall reaction by itself or with the film, whatever its rate, among the calculated solids and this network's gases, by rev-vdW-DF2's free energy at 300 °C.", "Rh(acac)(CO)2": {"reaction": "Rh(acac)(CO)2(g) → Rh(s) + 13/4 C(s) + 2 CO2(g) + 7/4 CH4(g)", "electronic energy, and free energy at 200, 300 and 400 °C with each gas at 1 bar, in eV": {"rev-vdW-DF2": [-2.56, -4.16, -4.47, -4.76], "r²SCAN+rVV10": [-2.56, -4.16, -4.46, -4.75], "optB88-vdW": [-2.48, -4.07, -4.38, -4.67], "RPBE": [-2.2, -3.8, -4.1, -4.4]}, "agreement": "The functionals agree on the sign at 300 °C, where they differ by up to 0.37 eV, or 9% of its mean size."}, "NH3": {"reaction": "NH3(g) → 3/2 H2(g) + 1/2 N2(g)", "electronic energy, and free energy at 200, 300 and 400 °C with each gas at 1 bar, in eV": {"rev-vdW-DF2": [0.84, -0.01, -0.12, -0.24], "r²SCAN+rVV10": [0.99, 0.14, 0.03, -0.09], "optB88-vdW": [0.77, -0.08, -0.19, -0.31], "RPBE": [0.8, -0.05, -0.16, -0.28]}, "agreement": "The functionals disagree on the sign at 300 °C, where they differ by up to 0.22 eV, or 176% of its mean size."}}, "decomposition_in_the_gas": {"method": "Single points in Gaussian bases in our DFT code, on PBE0-D3(BJ) structures, for the single steps that a search with the learned potential OrbMol-v2 found likeliest. Saddles have transition-state theory's rates, and bonds that break without one a ceiling, from rejoining at every collision. The rates are for 10 Pa of the vapour in 100 Pa of N2, and are forward ones alone, so less is lost where the products rejoin. Surfaces, chains and routes of several steps aren't counted, and can be far faster. Against 5 measured rates of silanes' and aluminium alkyls' eliminations at high pressure, the rates were off by a mean factor of 18.1 in ωB97M-V, 19.8 in PBE0-D3(BJ) and 86.0 in r²SCAN-D4. As free-energy barriers, in ωB97M-V, 8 differences between them of over 0.2 eV (0.68 on average) were 29% off, and 100% had the right sign. So ωB97M-V missed our pass mark (tenfold, with differences under 50% off and 85% right in sign). No transition metal's rate was checked, nor the slowing at low pressure. These rates aren't in the simulation.", "Rh(acac)(CO)2": {"no_result": "It isn't given here."}, "NH3": {"fastest_at_400_°C": "NH3 → NH2 + H", "log10 of a ceiling on the calculated channels' forward rate per second at 200, 300 and 400 °C": {"ωB97M-V": [-38.2, -29.6, -23.6], "PBE0-D3(BJ)": [-36.8, -28.6, -22.7], "r²SCAN-D4": [-36.3, -28.1, -22.3], "ωB97M(2)": [-38.4, -29.8, -23.8], "CCSD(T)": [-37.9, -29.4, -23.5]}}}}, "simulated_growth": {"about": "Simulated every 25 °C. Growth is the metal's atoms a nm² in the last cycle, and counts from 0.15. It's unlimited, as in chemical vapour deposition, if it's over 30 or if a dose of the precursor by itself still deposits over a quarter as much after 200 to 1,900 s of it, on the shared steps, which lack any traps or routes that this cycle's add. That deposit may then still be changing, by tenfold or more. What one reactant deposits otherwise is named at about that share, and etching is a net loss of the metal. Such rates assume an endless supply of gas. Self-limited growth needn't be saturated, since the cycle may clear the residues that stop a reactant by itself. A window is where growth is self-limited, the metal's share of the deposit is within 9 at.% of the film's, the precursor doesn't go on depositing with its residues, and no foreign solid is named. One is named only if it's favoured at the end of every dose (in unlimited growth, of the precursor's), among the elements and the incomplete set of compounds, nearly all binary, that were calculated. The face also has to hold over one atom a nm² of each of its foreign elements, even if only in whole ligands, so a solid may be favoured within a window too. Of several, the one that gains most for each of its atoms is named, though another may be more stable. All four functionals put every checked deposition from a halide, a carbonyl or RuO4 too far uphill, by about half of its enthalpy's mean size, so a lack of growth, or etching, may be false even where they agree.", "doubt": "The precursor's carbon has no sink in the model's main runs, so any that stays shuts the face, and limits the growth by assumption. A lack of deposition by the precursor alone, or a window's upper end, is therefore no sign that it's stable. In the other limit, if its carbon can also become graphite with no barrier, which may be too easy, the precursor alone first goes on depositing at 150 °C in rev-vdW-DF2. Only bare C atoms and chains become graphite, so any other fragments can jam the face, and delay that by over 100 K. Near or below the simulated amounts of CHC*, DFT's layers rebuild the face or react, so their saturation is unsure, and a real face may go on reacting.", "rev-vdW-DF2": {"outcomes": {"50 to 200 °C": "no growth of Rh, with solid C favoured", "225 to 650 °C": "unlimited growth, with solid C favoured"}, "°C": [100, 150, 200, 250, 300, 350, 400], "Rh in a cycle": [0.013, 0, 0.042, 0.54, 4.7, 17, 52], "Rh from the precursor alone, with no sink for its carbon": [0.0079, 0, 0.009, 0.26, 1.7, 11, 47], "Rh from the precursor alone, if its residues can form solids, and its carbon graphite, with no barrier": [0.013, 1.1, 26, 460, 4900, 30000, 100000], "C left in broken ligands by its first dose": [5.2, 6.8, 14, 12, 11, 11, 11], "at_200_°C_where_the_cycles_give_no_growth": {"left_on_each_nm2": {"N*": 6.8, "CHC*": 4.2, "CH*": 1.2, "CH3C*": 1.1}, "most_limiting_step": "C2H2* → C2H2(g), in the dose and purge of NH3. Its barrier on the bare face is 2.86 eV. Made ten times faster both ways, it raises the growth a few cycles later from 0.042 to 0.22, the most of 21 tried that pile up no residue. Over the last 20 of 200 more cycles the mean growth is 0.21 with that haste, and 0.042 without."}}, "r²SCAN+rVV10": {"outcomes": {"50 to 250 °C": "no growth of Rh, with solid C favoured", "275 to 650 °C": "unlimited growth, with solid C favoured"}, "°C": [100, 150, 200, 250, 300, 350, 400], "Rh in a cycle": [0, 0, 0, 0.12, 1.1, 7.3, 20], "Rh from the precursor alone, with no sink for its carbon": [0, 0.029, 0, 0.042, 0.4, 2.4, 14], "Rh from the precursor alone, if its residues can form solids, and its carbon graphite, with no barrier": [0.0082, 0.077, 3.3, 69, 860, 7000, 40000], "C left in broken ligands by its first dose": [8.6, 6.2, 9.4, 14, 12, 12, 12], "at_250_°C_where_the_cycles_give_no_growth": {"left_on_each_nm2": {"N*": 7.1, "CHC*": 4.3, "CH*": 1.1, "CH3C*": 0.78}, "most_limiting_step": "C2H2* → C2H2(g), in the dose and purge of NH3. Its barrier on the bare face is 3.15 eV. Made ten times faster both ways, it raises the growth a few cycles later from 0.12 to 0.49, the most of 22 tried that pile up no residue. Over the last 20 of 200 more cycles the mean growth is 0.49 with that haste, and 0.12 without."}}, "optB88-vdW": {"outcomes": {"50 to 175 °C": "no growth of Rh, with solid C favoured", "200 to 650 °C": "unlimited growth, with solid C favoured"}, "°C": [100, 150, 200, 250, 300, 350, 400], "Rh in a cycle": [0.014, 0, 0.33, 2.9, 25, 150, 520], "Rh from the precursor alone, with no sink for its carbon": [0.021, 0, 0.16, 2.5, 22, 140, 510], "Rh from the precursor alone, if its residues can form solids, and its carbon graphite, with no barrier": [0.02, 2.9, 15, 160, 2500, 26000, 120000], "still_changing_in_the_last_cycle": "100 °C", "earlier_cycles_that_did_grow_where_the_last_doesn't,_if_ten_or_more": {"125 °C": 11}, "C left in broken ligands by its first dose": [9.2, 9.7, 15, 12, 11, 10, 10], "at_175_°C_where_the_cycles_give_no_growth": {"left_on_each_nm2": {"N*": 7.1, "CH3C*": 5.5, "CHC*": 1.2, "CH*": 0.58}, "most_limiting_step": "C2H2* → C2H2(g), in the dose and purge of NH3. Its barrier on the bare face is 2.71 eV. Made ten times faster both ways, it raises the growth a few cycles later from 0.058 to 0.18, the most of 18 tried that pile up no residue. Over the last 20 of 200 more cycles the mean growth is 0.18 with that haste, and 0.058 without."}}, "RPBE": {"outcomes": {"50 to 600 °C": "no growth of Rh, with solid C favoured", "625 to 650 °C": "self-limited growth, with solid C favoured"}, "°C": [100, 150, 200, 250, 300, 350, 400], "Rh in a cycle": [0, 0, 0, 0, 0, 0, 0], "Rh from the precursor alone, with no sink for its carbon": [0.0064, 0, 0, 0, 0, 0, 0], "Rh from the precursor alone, if its residues can form solids, and its carbon graphite, with no barrier": [0.021, 0.55, 3.9, 23, 150, 210, 120], "C left in broken ligands by its first dose": [1.8, 1.8, 2.5, 3.0, 2.8, 2.6, 2.5], "at_400_°C_where_the_cycles_give_no_growth": {"left_on_each_nm2": {"C*": 4.0}, "most_limiting_step": "NH3* → NH2* + H*, in the dose and purge of NH3. Its barrier on the bare face is 1.52 eV. Made ten times faster both ways, it raises the growth a few cycles later from 0.0038 to 0.018, the most of 26 tried that pile up no residue. Over the last 20 of 200 more cycles the mean growth is 0.037 with that haste, and 0.0038 without."}}, "rev-vdW-DF2, if every adsorbate crowds every other": {"50 to 200 °C": "no growth of Rh, with solid C favoured", "225 to 650 °C": "unlimited growth, with solid C favoured"}}, "one_simulated_cycle": {"about": "Cycle 30 of rev-vdW-DF2's simulation at 225 °C, on each nm². Only the largest amounts are given.", "doses": [{"dose": "Rh(acac)(CO)2", "gases_given_off_less_taken_up": {"CO(g)": 0.7, "Rh(acac)(CO)2(g)": -0.19, "H2(g)": 0.17, "C2H2(g)": 0.095, "CH2CO(g)": 0.062, "HCN(g)": 0.024}, "left_after_its_purge": {"N*": 6.4, "CHC*": 4.3, "CH*": 1.2, "CH3C*": 0.69, "C2*": 0.5}}, {"dose": "NH3", "gases_given_off_less_taken_up": {"H2(g)": 0.31, "C2H2(g)": 0.12, "NH3(g)": -0.09, "HCN(g)": 0.065}, "left_after_its_purge": {"N*": 6.4, "CHC*": 4.2, "CH*": 1.4, "C2*": 0.57, "CH3C*": 0.45}}]}, "simulated_window_up_to_400_°C": {"rev-vdW-DF2": "none", "r²SCAN+rVV10": "none", "optB88-vdW": "none", "RPBE": "none", "agreement": "No functional has one.", "rev-vdW-DF2, if every adsorbate crowds every other": "none"}}